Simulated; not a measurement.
{"formula": "Ag3Cu3P2S8", "space_group": "P1", "property": "point defect", "of": {"defect": "interstitial Cu"}, "method": {"name": "HSE06 supercell at one k-point, with the atoms held where r²SCAN left them after a search in PBEsol, and corrected for its size", "program": "VASP 6.6.1, with our DFT code for the band gap and the permittivities, and pydefect 0.10.1 for the correction", "known_error": "This sort of defect wasn't checked systematically, but donors' levels deeper than 0.1 eV were 0.3 eV from measured ones on average, and anion vacancies' 0.5 eV."}, "notes": ["Charges from +3 to −1 were calculated, in a supercell of 64 atoms whose images lie 11.8 Å apart. There, at one mean-value k-point, away from Γ, VASP relaxed twelve defect structures with PBEsol, and then, with r²SCAN, the best at each charge that the defect held. A relaxation stops, often at its first step in the second functional, once it is predicted to gain under 4 meV more in the first or 8 meV in the second, and that gain is counted. One that runs out of steps may have up to 50 meV left. The size correction (after Kumagai and Oba) uses a static permittivity of 9.3 to 9.9 by axis.", "VASP then ran HSE06 on four of the defect's structures and on the perfect cell, with the atoms held. Those are the states that were stable in r²SCAN or might become so, with any other spin that lay lowest in PBEsol but that neither of the two could hold, and the hybrid hasn't tested any other charge. The valence-band top is the perfect cell's highest level, moved by r²SCAN's step from its k-point to the true top, and the gap of 2.3 eV is HSE06's by our DFT code.", "Where Cu has a partly filled d or f shell, its levels are less sure, since its structures and spins come from semilocal functionals, and a hybrid too can misplace such a shell.", "Only its likeliest places were calculated, so a lower one may have been missed. Only the nearest neighbours are listed, so longer bonds may be left out.", "The remaining notes are on the crystal's structure and ground state.", "r²SCAN puts Cu's and Ag's filled d levels too high, so such a compound's gap is typically 0.6 to 1.1 eV too narrow, and can close."], "structure": {"cell": {"a": 6.261, "b": 6.365, "c": 7.705, "alpha": 89.59, "beta": 89.63, "gamma": 89.48}, "sites": [["Ag", "1a", 0, 0, 0], ["Ag", "1a", 0.0079, 0.474, 0.7398], ["Ag", "1a", 0.4834, 0.2983, 0.4914], ["Cu", "1a", 0.0023, 0.4863, 0.2464], ["Cu", "1a", 0.4877, 0.8577, 0.7512], ["Cu", "1a", 0.494, 0.8416, 0.2468], ["P", "1a", 0.4944, 0.3482, 0.0019], ["P", "1a", 0.9805, 0.974, 0.4919], ["S", "1a", 0.313, 0.9351, 0.4967], ["S", "1a", 0.3624, 0.5026, 0.2161], ["S", "1a", 0.4001, 0.0326, 1.0012], ["S", "1a", 0.4005, 0.5022, 0.7772], ["S", "1a", 0.821, 0.363, 0.0141], ["S", "1a", 0.8521, 0.8471, 0.7159], ["S", "1a", 0.859, 0.8161, 0.278], ["S", "1a", 0.8894, 0.2846, 0.4752]], "relaxed_in": "r²SCAN", "starting_structure": "a calculated one from the Materials Project"}, "values": {"host_band_gap_eV": 2.33, "stable_charges": [1, -1], "transition_levels": [{"charges": "+1/-1", "above_valence_band_eV": 1.79, "below_conduction_band_eV": 0.55}]}, "ground_state": {"method": "r²SCAN", "program": "our DFT code", "energy_above_hull_meV_per_atom": 6, "magnetic_order": "none"}, "notes_on_the_results": {"notes": ["As the Fermi level rises through the gap, the defect's charge goes from +1 to −1. (+1/−1) lies 1.79 eV above the valence-band top and 0.55 eV below the conduction-band bottom. It takes more than one electron at once (negative U), and there the charge 0 lies 0.23 eV higher.", "Counting from the valence-band top, the study from r²SCAN's energies, in the same gap, has (+1/−1) at 1.72 eV.", "At a charge of +1, it has 4 S at 2.25 to 2.50 Å, 1 Cu at 2.52 Å and 1 Ag at 2.69 Å, and one Cu atom has moved 1.0 Å off its site. At a charge of −1, it has 3 S at 2.21 to 2.42 Å, 1 Cu at 2.44 Å and 1 Ag at 2.69 Å, and one S atom has moved 0.8 Å towards it."]}, "run_times": {"this_property": ["Our DFT code, r²SCAN single point (16 atoms, 36 k-points): 21 s on 4 vCPUs (AMD EPYC).", "Our DFT code, HSE06 single point with band energies (16 atoms, 54 k-points, bands at 4 k-points): 3.0 min on 32 vCPUs (AMD EPYC).", "Our DFT code, r²SCAN single point with band energies (16 atoms, 64 k-points, bands at 4 k-points): 13 s on 16 vCPUs (AMD EPYC).", "Our DFT code, r²SCAN DFPT Γ-point phonons, permittivity and Born charges with their ground state (16 atoms, 54 k-points, further k-points of its own for the field's response): 3.4 min on 16 vCPUs (AMD EPYC).", "pydefect, finite-size charge corrections, 18 runs: 2 to 3 s each on 4 vCPUs, summing to 37 s.", "Its runs, timed or not, include those on the perfect crystal, and the semilocal search for the defect's structures."]}}